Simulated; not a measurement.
{"formula": "HfBeSi", "space_group": "P6_3/mmc", "property": "orbital make-up of the electronic states", "method": {"name": "r²SCAN, with Löwdin's projections of the states", "program": "our DFT code", "known_error": "In our tests on 61 crystals, our DFT code and VASP agreed within 0.05 eV on a centre and 1 point on a share nine times in ten, but another choice of orbitals often changes a share by 10 to 60% of itself, and typically moves a centre by 0.1 eV, or by 0.3 for an early metal's d and 0.7 for a metal's p."}, "notes": ["Our DFT code projects the states on free atoms' orbitals, made orthogonal by Löwdin's method, and our own script averages over energy, so counts and shares are approximate.", "A shell's centre is the mean energy of the middle 80% of its filled states, over all its element's atoms, and its marks are the means around their 10% and 90% points. Its count includes its share of the bonds, so a formally empty shell has one too.", "Energies are from the Fermi level, and states are counted down to −17 eV. A shell may have gaps between its marks, so its centre is a mean and needn't be a level. Weight in a distant band can pull a mark far out, and the centre too.", "Densities of states are of both spins, and are converged to about 5%, except beside narrow peaks and in dips. Those at the Fermi level are averaged over about 0.1 eV, so beside a steep edge they take in its tail.", "The rest of the states lies in shells that aren't named, such as most elements' outer s, or in no orbital, as between the atoms. Most metals' empty p shells aren't projected on, so their neighbours' counts and shares take in part of that weight.", "These states are calculated without spin–orbit coupling, which would split Hf 5d."], "structure": {"cell": {"a": 3.697, "c": 7.098}, "sites": [["Hf", "2a", 0, 0, 0], ["Be", "2c", "1/3", "2/3", 0.25], ["Si", "2d", "1/3", "2/3", 0.75]], "relaxed_in": "r²SCAN", "starting_structure": "a calculated one from the Materials Project"}, "values": {"filled_shells": {"Hf 5d": {"electrons_per_atom": 3.2, "centre_eV": -2.92, "lower_mark_eV": -7.4, "upper_mark_eV": -0.8}, "Si 3p": {"electrons_per_atom": 2.8, "centre_eV": -4.07, "lower_mark_eV": -6.6, "upper_mark_eV": -2.2}}, "states_at_the_fermi_level_per_eV_per_atom": 0.12, "mean_states_per_eV_per_atom_in_ranges_from_the_fermi_level": {"−1.5 to 0 eV": 0.27, "−0.3 to 0 eV": 0.14, "0 to 0.3 eV": 0.094, "0 to 1.5 eV": 0.22}, "shares_at_the_fermi_level_percent": {"Hf 5d": 68, "Si 3p": 11, "the rest": 21}, "states_at_the_fermi_level_per_eV_per_atom_of_its_element": {"Hf 5d": 0.24, "Si 3p": 0.039}}, "ground_state": {"method": "r²SCAN", "program": "our DFT code", "energy_above_hull_meV_per_atom": 0, "magnetic_order": "none"}, "notes_on_the_results": {"notes": ["Within 1.5 eV of the Fermi level the density of states, per eV and atom and averaged over about 0.1 eV, is highest (0.51) at the lower end of that range. Within 1.5 eV of the Fermi level it is lowest (0.083) at +0.05 eV."]}, "run_times": {"this_property": ["Our DFT code, r²SCAN single point with density of states (6 atoms, 605 k-points, 4,000-point k-mesh for the density of states): 22 s on 4 vCPUs (AMD EPYC)."]}}